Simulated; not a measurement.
{"defect": "N in place of O", "place": "10.0 Å from the electrode's outer plane at interface 1, in the monoclinic HfO₂", "stack": "monoclinic HfO₂(010) between TiN(001) electrodes with 7.5 more O per nm²", "series": ["N in place of O, in a stack of monoclinic HfO₂(010) between TiN(001) electrodes with 7.5 more O per nm², by its depth", "Impurities in place of O in the middle of the oxide, in a stack of monoclinic HfO₂(010) between TiN(001) electrodes with 7.5 more O per nm², by the element", "N in place of O in the middle of the oxide, for monoclinic HfO₂ between electrodes, by the electrode"], "model": "The clean cell has 304 atoms and an area of 107 Å², with sides of 10.6 and 10.7 Å. It repeats the electrode and the oxide with no vacuum, so it's a shorted capacitor with two interfaces, whose outer planes of metal are 21.9 Å apart. The electrode is 5 atomic planes of rock-salt TiN(001). It's strained by +2.5% and −3.0% in the plane, to fit the oxide, which has r²SCAN's lattice. The oxide has 8 O atoms beyond its formula for each interface. From interface 1 to 2, its planes of 8 cations have 16, 16, 16, 16, 16, 16, 16 and 16 O atoms before, between and after them. The learned potential PET-MAD annealed its faces from 2200 K, with springs that kept the electrode whole and the layers from mixing. r²SCAN took the lowest of 3 such stacks, tried 14 local disturbances on it (none of the last round lowered it by over 0.06 eV), and relaxed its atoms and period. It is one model, and a real interface has many structures.", "method": "Plane-wave PAW DFT, with waves that fade out about a cutoff of 510 eV and end at 561, a shifted 2×2×1 k-mesh and 0.2 eV of Gaussian smearing, extrapolated to none. The meta-GGA r²SCAN and the screened hybrid HSE06 each relaxed all the atoms, and the meta-GGA LAK is a single point on r²SCAN's structures. Each functional's last run had a search for lower electronic states, and a free spin unless a note says otherwise. A hybrid gives the oxide the widest gap of these, and is the least suited to the metal. The learned potential PET-MAD relaxed 13 starts at this site. r²SCAN relaxed 2 of the resulting forms, and then the lowest with its ions moved as for a higher and a lower charge. HSE06 began from r²SCAN's lowest, from any near rival of another charge, and with those moves if a level lay near the Fermi level. Before r²SCAN's lowest form was chosen, another learned potential relaxed 64 distortions of the best so far, which gave no new form to try. The lattice is the clean stack's. Every formation energy includes r²SCAN's step to a 4×4×1 mesh, which is +0.04 eV. The oxide's band edges are its bulk's in the same functional, lined up by the potential at its inner atoms. The cell is neutral, so any charge on the defect comes from the electrodes, whose Fermi level sets it. Every value is for this cell's 9.4 × 10¹³ defects per cm², with no correction to a lone defect. Inside the oxide that density favours smaller charges, lowers a positive defect's levels and raises a negative one's. No value has vibrations or temperature.", "known_errors": "Against 10 measured barriers for electrons, in stacks with stoichiometric interfaces, HSE06 was 1.34 eV off on average (42% of their size), mostly too low. That failed our check, as it did no better between like cases than predicting no change. Against 8 measured barriers for electrons, in stacks with oxidised interfaces, HSE06 was 0.80 eV off on average (25% of their size), mostly too low. That failed our check, as it did no better between like cases than predicting no change. A defect's shift of the barrier had the measured sign in 9 of 9 cases in HSE06, as a median over sites, though 7 of those medians were under 0.1 eV. No formation energy or size of a shift was checked. Where this model's barriers differ from a real gate's, a defect inside the oxide can take another charge there, and its energy differs by about its charge times that. In r²SCAN, doubling the cell's area (at one k-point) lowered the formation energies of charged defects inside the oxide by 0.07 to 0.21 eV in HfO₂ (four cases, averaging 3.5% of their mean size) and by 0.4 to 0.5 eV in SiO₂ (three, 23%). It moved two in amorphous Al₂O₃ by −0.1 and +0.7 eV, the second of which had rebuilt the small cell's glass, and two at an interface by up to 0.06 eV. A harder search, from other random starts, agreed within 0.02 eV in 22 of 23 sampled cases, and lowered one O vacancy in a glass by 1.4 eV (23%). Both used only PET-MAD. Further starts from another learned potential lowered 5 of 50 cases by over 0.1 eV, by a median of 0.4 eV (19%) and up to 4.8, and the method says whether this case had those. No search annealed, so a lower form can still be missed, above all in a glass.", "notes": ["In HSE06 the spins of far atoms differ from the clean stack's, which adds noise to that energy."], "conventions": "A formation energy exchanges atoms with N₂ molecules and O₂ molecules. Edges and peaks count from the Fermi level, and the near atoms' places from the defect, with z rising through the oxide from interface 1 to 2. The barrier runs from the Fermi level to the oxide's conduction edge, and HSE06's is for its own relaxed stack. The bands' shift fades towards a far electrode because the two are shorted. A peak is one in the density of Kohn–Sham states on the oxide's atoms near the defect, between −5 and +2.8 eV, and isn't a charge transition level. An orbital of both spins that lay wholly on those atoms would count as two states. The defect's charge state counts from the clean site, and is inferred from the count of electrons, the spin and the electrode's gain of Bader electrons, where those agree. Other charge states are given if they were found within 0.7 eV in r²SCAN, or 0.35 in HSE06. The electrode's gain is a tenth to four fifths of the charge, since the oxide's polarisation offsets part of it, and its outer layer can take part.", "the_site_in_the_clean_stack_in_r²SCAN": [{"atom": "O197", "bonds_angstrom": ["Hf 2.02", "Hf 2.06", "Hf 2.14"], "bader_charge": -1.34}], "formation_energy_eV": {"HSE06": 4.22, "LAK": 4.44, "r²SCAN": 4.39}, "inferred_charge_state": {"HSE06": "−1", "LAK": "−1", "r²SCAN": "−1"}, "electron_barrier_of_the_clean_interface_eV": {"HSE06": 2.16, "LAK": 2.04, "r²SCAN": 1.93}, "agreement_of_the_functionals": {"formation_energy": "the same sign in all, with a spread of 0.22 eV, or 5% of its mean size"}, "relaxed_structure": {"HSE06": {"bonds_angstrom": {"N305": {"Hf181": 1.98, "Hf205": 2.01, "Hf201": 2.06}}, "largest_move_of_a_host_atom_angstrom": {"within 5 Å": 0.09, "beyond": 0.08}, "near_atoms_angstrom": {"N305": [0.0, 0.0, 0.0], "Hf181": [-0.92, 1.04, -1.4], "Hf205": [-0.04, -1.67, 1.12], "Hf201": [1.66, 1.02, 0.68], "O191": [0.5, 2.53, -0.39], "O209": [1.68, -0.66, 1.88], "O186": [2.7, -0.03, -0.73], "O185": [-2.7, 0.02, -0.8], "O221": [-0.98, -0.68, 2.65], "O193": [-1.34, -2.6, -0.33], "O173": [-1.1, -0.59, -2.7], "O190": [1.32, -2.64, -0.41], "O217": [0.35, 1.96, 2.3], "O195": [-2.16, 2.46, -0.33], "O169": [0.34, 1.95, -2.9], "Hf207": [-0.86, 3.31, 1.13], "Hf178": [2.57, -1.73, -1.86]}}, "r²SCAN": {"bonds_angstrom": {"N305": {"Hf181": 1.97, "Hf205": 2.01, "Hf201": 2.07}}, "largest_move_of_a_host_atom_angstrom": {"within 5 Å": 0.1, "beyond": 0.04}}}, "electrons": {"HSE06": {"oxide_edges_nearest_the_defect_in_the_clean_stack_eV": {"valence": -3.52, "conduction": 2.16}, "those_edges_as_the_layer_of_defects_shifts_them_eV": {"valence": -3.16, "conduction": 2.52}, "peaks_that_it_adds_in_that_gap": [{"eV": -3.05, "state": "filled", "states_on_the_near_atoms": 1.3, "mostly_on": ["N305", "Hf181"]}, {"eV": -2.59, "state": "filled", "states_on_the_near_atoms": 1.7, "mostly_on": ["N305"]}, {"eV": -2.19, "state": "filled", "states_on_the_near_atoms": 1.9, "mostly_on": ["N305"]}], "bader_electrons_gained_by_the_electrode": -0.38, "bader_charges": {"N305": -1.7, "Hf181": 2.67, "Hf205": 2.7, "Hf201": 2.71}, "their_changes_from_the_clean_stack": {"Hf181": -0.1, "Hf205": -0.07, "Hf201": -0.06}, "spin_on_the_near_atoms_muB": 0.0, "shift_of_the_oxide's_bands_eV_by_distance_from_that_interface": {"4 Å": 0.16, "7 Å": 0.3, "11 Å": 0.36, "15 Å": 0.26, "18 Å": 0.15}}, "LAK": {"oxide_edges_nearest_the_defect_in_the_clean_stack_eV": {"valence": -2.76, "conduction": 2.04}, "those_edges_as_the_layer_of_defects_shifts_them_eV": {"valence": -2.42, "conduction": 2.39}, "peaks_that_it_adds_in_that_gap": [{"eV": -1.69, "state": "filled", "states_on_the_near_atoms": 2.9, "mostly_on": ["N305"]}], "bader_electrons_gained_by_the_electrode": -0.36, "bader_charges": {"N305": -1.72, "Hf181": 2.68, "Hf205": 2.71, "Hf201": 2.72}, "their_changes_from_the_clean_stack": {"Hf181": -0.09, "Hf205": -0.07, "Hf201": -0.06}, "spin_on_the_near_atoms_muB": 0.0, "shift_of_the_oxide's_bands_eV_by_distance_from_that_interface": {"4 Å": 0.15, "7 Å": 0.29, "11 Å": 0.35, "15 Å": 0.24, "18 Å": 0.13}}, "r²SCAN": {"oxide_edges_nearest_the_defect_in_the_clean_stack_eV": {"valence": -2.65, "conduction": 1.93}, "those_edges_as_the_layer_of_defects_shifts_them_eV": {"valence": -2.32, "conduction": 2.27}, "peaks_that_it_adds_in_that_gap": [{"eV": -1.61, "state": "filled", "states_on_the_near_atoms": 2.7, "mostly_on": ["N305"]}], "bader_electrons_gained_by_the_electrode": -0.35, "bader_charges": {"N305": -1.67, "Hf181": 2.63, "Hf205": 2.65, "Hf201": 2.67}, "their_changes_from_the_clean_stack": {"Hf181": -0.1, "Hf205": -0.07, "Hf201": -0.06}, "spin_on_the_near_atoms_muB": 0.0, "shift_of_the_oxide's_bands_eV_by_distance_from_that_interface": {"4 Å": 0.14, "7 Å": 0.28, "11 Å": 0.33, "15 Å": 0.23, "18 Å": 0.12}}}, "run_times": ["search of the defect's forms with the learned potential PET-MAD (304 atoms): 173 s on 16 vCPUs (AMD EPYC).", "relaxation with r²SCAN (304 atoms): 142 s on 16 vCPUs (AMD EPYC).", "single point with r²SCAN, 4 runs (304 atoms): 328 to 2,184 s each on 32 vCPUs (AMD EPYC, AMD EPYC 9755, Intel Xeon).", "relaxation with r²SCAN, 4 runs (304 atoms): 663 to 2,603 s each on 32 vCPUs (AMD EPYC, Intel Xeon).", "relaxations with a learned potential, and not DFT (304 atoms): 11 s on one shared H100.", "single point with HSE06, 2 runs (304 atoms): 528 to 545 s each on one H200.", "relaxation with HSE06 (304 atoms): 57 s on one H200.", "relaxation with HSE06 (304 atoms): 1,332 s on one H100.", "single point with HSE06 (304 atoms): 502 s on one H100.", "single point with LAK, 2 runs (304 atoms): 719 to 1,044 s each on 32 vCPUs (AMD EPYC)."]}